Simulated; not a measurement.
{"formula": "MnSO4·H2O", "space_group": "C2/c", "property": "refractive index and optical absorption", "method": {"name": "r²SCAN+U by independent particles, moved to HSE06's gap, without excitons, local fields, phonons or spin–orbit coupling", "program": "dft", "known_error": "We have no test on magnets, and in our tests on 54 other crystals with direct gaps over 1.2 eV, it missed the refractive index measured below the gap by 3% on average."}, "notes": ["In a magnet one shift for all transitions is crude, and those within an ion's own shell, which colour many such crystals, are missing.", "The onsets share the error of HSE06's gap. We have no test on such salts of divalent manganese, and in our tests on ten ionic halides without moments, to which it gave 4 to 6 eV, HSE06 was 1.1 to 2.6 eV narrower than the measured band gap.", "The remaining notes are on the crystal's structure and ground state.", "In our tests on oxides of divalent Mn or Ni, the gap in r²SCAN with a U was mostly too narrow, by up to 1.8 eV.", "r²SCAN+U can choose the wrong magnetic order, or give one to a crystal that really has none."], "values": {"refractive_index_at_long_wavelengths": 1.6, "electronic_permittivity": 2.57, "refractive_index_at_589_nm": 1.62, "refractive_index_at_589_nm_by_polarisation": {"at 49° from c": 1.59, "along b": 1.61, "at 24° from a": 1.65}, "birefringence_at_long_wavelengths": 0.062, "birefringence_at_589_nm": 0.064, "abbe_number": 71, "onset_of_direct_absorption_at_1_per_μm_eV": 6.35, "onset_above_band_gap_eV": 0.71, "onset_of_direct_absorption_at_10_per_μm_eV": 7.61, "direct_absorption_at_589_nm_per_μm": 0, "efficiency_of_an_ideal_solar_cell_0.5_μm_thick_by_direct_absorption_percent": 0.0}, "measured": ["Measured: refractive index 1.595 (szmikite, at 589 nm, anisotropic crystal).", "Measured: refractive index 1.595 (szmikite, at 589 nm).", "Measured: refractive index 1.6 (szmikite, at 589 nm).", "Measured: refractive index 1.562 (szmikite, at 589 nm).", "Measured: refractive index 1.595 (szmikite, at 589 nm, single value)."], "structure": {"cell": {"a": 6.924, "b": 7.915, "c": 7.806, "beta": 115.56}, "sites": [["Mn", "4c", 0.25, 0.25, 0], ["H", "8f", 0.09, 0.0341, 0.7111], ["S", "4e", 0, 0.4107, 0.25], ["O", "4e", 0, 0.8935, 0.25], ["O", "8f", 0.0186, 0.3047, 0.1032], ["O", "8f", 0.193, 0.4791, 0.8365]], "relaxed_in": "r²SCAN+U (U = 1.7 eV on Mn)", "starting_structure": "a measured one from the Crystallography Open Database"}, "ground_state": {"method": "r²SCAN+U", "program": "dft", "energy_above_hull_meV_per_atom": 0, "magnetic_order": "antiferromagnetic"}, "notes_on_the_results": {"notes": ["Every transition is moved up by 1.13 eV, which makes the least direct gap 5.70 eV, as in HSE06. The band gap in HSE06 is 5.64 eV, and without phonons nothing is absorbed between the two.", "The transition across r²SCAN+U's least direct gap is forbidden or nearly so: its Kane energy 2|p|²/m is under 0.01 eV. The first transition at that point whose mean Kane energy is 1 eV or more lies 3.04 eV higher.", "Direct absorption that is under 1 per μm, but can still matter in a thick piece, begins at the least direct gap of 5.70 eV.", "Some polarisation reaches 1 per μm at 6.25 eV, and at 6.54 eV all of them do, a spread of 0.30 eV. The first polarisation lies at 20° from c and the last at 41° from c, 61° apart.", "Up to 13 eV, the mean ε₂, smoothed, has a peak of 3.1 at 10.9 eV."]}, "run_times": {"this_property": ["HSE06 single point with band energies (36 atoms, 20 k-points, bands at 6 k-points, spin-polarised): 57 s on 16 vCPUs (AMD EPYC).", "r²SCAN+U single point with independent-particle optics, 2 runs (36 atoms, 120 k-points, spin-polarised): 40 s (1 k-point for the optics, 81 empty bands) and 26 min (111 empty bands) on 16 vCPUs (AMD EPYC).", "Together these used 7.3 vCPU-hours."]}}